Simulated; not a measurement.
{"formula": "Pd6GeSb", "space_group": "P4/mmm", "property": "Mössbauer parameters", "of": {"nucleus": "121Sb"}, "method": {"name": "r²SCAN", "program": "dft", "known_error": "In our tests its isomer shifts missed 16 measured ones by 0.5 mm/s on average, and its quadrupole couplings missed 83 measured ones of various elements, three of them Sb's, by 10% in the median."}, "notes": ["The parameters are for atoms at rest. Velocities are for the γ ray of 37.13 keV. The coupling is eQVzz, for the ground level's tabulated quadrupole moment Q of −543 mb (Stone, IAEA, INDC(NDS)-0833, 2021).", "The isomer shift is against InSb, from the density at the nucleus by a straight line that is fitted to the measured shifts of 16 sites. In our tests that line put InSb itself at +0.47 mm/s, and not at zero. How well it ranks similar crystals hasn't been tested.", "Spin–orbit coupling is left out, which can move the gradients at and beside Sb. In our tests it moved some heavy elements' by next to nothing, and Bi's in Bi₂Se₃ by over half."], "structure": {"cell": {"a": 3.972, "c": 7.873}, "sites": [["Pd", "1a", 0, 0, 0], ["Pd", "1b", 0, 0, 0.5], ["Pd", "4i", 0, 0.5, 0.2413], ["Ge", "1c", 0.5, 0.5, 0], ["Sb", "1d", 0.5, 0.5, 0.5]], "relaxed_in": "r²SCAN", "starting_structure": "a calculated one from the Alexandria database"}, "values": {"sites": {"Sb": {"isomer_shift_mm_per_s": 0.33, "quadrupole_coupling_mm_per_s": -1.5, "Vzz_1e21_V_per_m2": 3.42, "asymmetry": 0, "Vzz_axis": "along c"}}}, "ground_state": {"method": "r²SCAN", "program": "dft", "energy_above_hull_meV_per_atom": 83, "magnetic_order": "none"}, "notes_on_the_results": {"notes": ["By Löwdin's projections, Sb's valence shell holds 1.62 s and 3.10 p electrons, of which the p orbital along the axis of Vzz holds 1.01 electrons, and the two across it 1.05 each on average. These counts move charge from anions to cations, so they compare only between sites with like neighbours, and to about 0.03 electron. In our tests an imbalance of under 0.2 electron followed the gradient poorly. In a few test crystals an s electron was worth about −19 mm/s of shift, and a p electron +1."]}, "run_times": {"this_property": ["r²SCAN single point with electric field gradients (8 atoms, 3,150 k-points): 17 s on 16 vCPUs (AMD EPYC).", "r²SCAN single point with electric field gradients (8 atoms, 1,536 k-points): 31 s on 4 vCPUs (AMD EPYC).", "r²SCAN single point (8 atoms, 810 k-points): 24 s on 4 vCPUs (AMD EPYC).", "Together these used 8.2 vCPU-minutes."]}}